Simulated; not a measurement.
{"formula": "K3CdB5O10", "space_group": "P2_1/c", "property": "relaxed structure and ground state", "method": {"name": "r²SCAN0", "program": "dft", "in_general": "The crystal is relaxed with density functional theory in a plane-wave PAW code, using r²SCAN0, a hybrid of r²SCAN with a quarter of exact exchange, with spin. DFT starts from a learned potential's guess (PET-MAD or PET-OMat) where that lies near the starting structure, and from the starting structure too where the guess goes far. A few collinear magnetic orders are tried wherever a moment survives, and the relaxation keeps the starting symmetry unless such an order lowers it. All this is at 0 K, for perfectly ordered crystals, without zero-point energy, spin–orbit coupling, a Hubbard U or long-range dispersion forces. Here r²SCAN relaxes each crystal first and searches its magnetic orders. r²SCAN0 then relaxes it again on a coarser k-mesh, and its energy is corrected to the usual mesh by the change that r²SCAN shows between the two. In HSE06, where we tested it, that leaves an error of about 2 meV per atom in an insulator, and up to 20 in a metal. Where both functionals give a crystal no moments and a gap of over 0.15 eV, and r²SCAN shows that the coarser mesh displaces its structure, that is corrected in the same way."}, "structure": {"cell": {"a": 7.538, "b": 18.771, "c": 8.327, "beta": 120.75}, "sites": [["K", "4e", 0.1091, 0.0776, 0.1326], ["K", "4e", 0.1342, 0.0643, 0.6947], ["K", "4e", 0.3065, 0.7473, 0.0732], ["Cd", "4e", 0.4082, 0.5895, 0.3631], ["B", "4e", 0.0277, 0.1862, 0.3464], ["B", "4e", 0.2772, 0.2177, -0.0123], ["B", "4e", 0.3554, 0.5718, 0.984], ["B", "4e", 0.3761, 0.5652, 0.7011], ["B", "4e", 0.4022, 0.1547, 0.5512], ["O", "4e", 0.0731, 0.2415, 0.8832], ["O", "4e", 0.1594, 0.667, 0.2847], ["O", "4e", 0.1825, 0.1378, 0.4464], ["O", "4e", 0.2755, 0.5462, 0.0822], ["O", "4e", 0.2821, 0.5457, 0.8026], ["O", "4e", 0.3279, 0.5286, 0.5457], ["O", "4e", 0.3092, 0.1479, 0.0046], ["O", "4e", 0.4313, 0.232, 0.5655], ["O", "4e", 0.5003, 0.6249, 0.048], ["O", "4e", 0.5053, 0.6229, 0.7614]], "relaxed_in": "r²SCAN0", "starting_structure": "a measured one from the Crystallography Open Database", "before_relaxation": {"space_group": "P2_1/c", "cell": {"a": 7.671, "b": 19.177, "c": 8.287, "beta": 120.98}, "sites": [["K", "4e", 0.1346, 0.0781, 0.1411], ["K", "4e", 0.1557, 0.0655, 0.7015], ["K", "4e", 0.2741, 0.7474, 0.0544], ["Cd", "4e", 0.3726, 0.5973, 0.3479], ["B", "4e", 0.0626, 0.1896, 0.3656], ["B", "4e", 0.309, 0.2165, 0.0004], ["B", "4e", 0.3367, 0.5742, 0.9767], ["B", "4e", 0.3502, 0.5694, 0.6865], ["B", "4e", 0.4313, 0.1584, 0.5632], ["O", "4e", 0.108, 0.2398, 0.8995], ["O", "4e", 0.1278, 0.6717, 0.2573], ["O", "4e", 0.213, 0.1415, 0.4584], ["O", "4e", 0.2631, 0.5475, 0.0768], ["O", "4e", 0.2666, 0.5473, 0.794], ["O", "4e", 0.2968, 0.5353, 0.5273], ["O", "4e", 0.3392, 0.1478, 0.0156], ["O", "4e", 0.4624, 0.2343, 0.5782], ["O", "4e", 0.4744, 0.6282, 0.0375], ["O", "4e", 0.4754, 0.6268, 0.7457]]}}, "values": {"volume_Å3_per_atom": 13.32, "density_g_per_cm3": 2.91, "formation_energy_eV_per_atom": -2.443, "band_gap_eV": 6.78, "least_direct_gap_eV": 6.84, "magnetic_order": "none"}, "measured": ["Measured at an unlisted temperature: a = 7.671 Å, b = 19.177 Å, c = 8.287 Å and β = 120.98° (Yu et al., Journal of Solid State Chemistry, 2011; COD 1563216). The relaxed volume is 3.1% smaller. In the measured cell, the relaxed fractional coordinates put every atom within 0.28 Å of its measured place."], "notes_on_the_results": {"notes": ["Relaxed K₃CdB₅O₁₀: space group P2_1/c, 76 atoms in the primitive cell, 13.32 Å³ per atom, 2.91 g/cm³", "Neighbours: K1 has 8 O (7 at 2.61 to 2.98 and 1 at 3.36 Å) [1 more O at 3.64 Å]. K2 has 7 O at 2.66 to 3.17 Å [1 more O at 3.55 Å]. K3 has 8 O at 2.62 to 3.39 Å [3 more O at 3.72 to 3.82 Å]. Cd has 5 O (4 at 2.13 to 2.22 and 1 at 2.81 Å) [2 more O at 3.07 to 3.11 Å]. B1, B2, B3 and B4 have 3 O at 1.32 to 1.41 Å. B5 has 4 O (2 at 1.46 and 2 at 1.47 Å). O1 has 2 B at 1.40 Å (121° apart) and 2 K at 3.07 and 3.39 Å. O2 has 1 B at 1.32 Å, 1 Cd at 2.19 Å (B–O–Cd 145°) and 3 K (1 at 2.62, 1 at 2.93 and 1 at 2.97 Å). O3, O8, O9 and O10 have 2 B at 1.37 to 1.47 Å (125 to 126° apart) and 2 K at 2.63 to 2.92 Å. O4 and O7 have 1 B at 1.33 Å, 1 Cd at 2.13 to 2.18 Å (B–O–Cd 115 to 130°) and 2 K at 2.61 to 2.77 Å. O5 has 2 B at 1.40 and 1.41 Å (121° apart) and 3 K (1 at 2.68, 1 at 3.17 and 1 at 3.36 Å). O6 has 1 B at 1.34 Å, 2 Cd at 2.22 and 2.81 Å and 3 K (1 at 2.90, 1 at 2.98 and 1 at 3.06 Å). The shortest K–B distance is 2.97 Å, Cd–B 2.98 Å, K–Cd 3.41 Å, K–K 3.52 Å and Cd–Cd 3.90 Å.", "Formation energy: −2.443 eV per atom, from bcc K (space group Im-3m), hcp Cd (space group P6_3/mmc), α-rhombohedral B (space group R-3m) and O₂ molecules.", "Magnetism: no moments.", "r²SCAN had relaxed the crystal to 13.47 Å³ per atom.", "Band gap (r²SCAN0): 6.78 eV, indirect, from a point near k = (0.33, 0, −0.4) to Γ. The least direct gap is 6.84 eV, at Γ. On this structure r²SCAN's gap is 4.55 eV, and its least direct gap is 4.62 eV. Here k is in the reciprocal axes of the conventional cell."]}, "run_times": {"this_calculation": ["The learned potential PET-MAD, first guess at the structure, which DFT may not use (76 atoms): 24 s on 4 vCPUs (Intel Xeon).", "r²SCAN single point, 3 runs (76 atoms): from 32 s (10 k-points, spin-polarised) to 41 s (48 k-points) on 16 vCPUs (AMD EPYC), summing to 1.8 min.", "r²SCAN single point (76 atoms, 4 k-points): 17 s on 4 vCPUs (AMD EPYC).", "r²SCAN relaxation (76 atoms, 10 k-points, 10 steps): 77 s on 16 vCPUs (Intel Xeon).", "r²SCAN0 relaxation (76 atoms, 4 k-points, 6 steps): 2.3 min on 32 vCPUs (AMD EPYC).", "r²SCAN single point with band energies, 2 runs (76 atoms, 10 k-points): 20 s (bands at 15 k-points) and 34 s (bands at 43 k-points) on 16 vCPUs (AMD EPYC).", "r²SCAN0 single point with band energies (76 atoms, 6 k-points, bands at 1 k-point): 93 s on 32 vCPUs (AMD EPYC).", "Together these used 3.2 vCPU-hours."]}}